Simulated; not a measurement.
{"formula": "La2Zn3InGa4", "space_group": "P-4m2", "property": "Bader charges", "method": {"name": "r²SCAN, with Bader's analysis of the density", "program": "our DFT code", "known_error": "In our tests on over 100 crystals, our DFT code's and VASP's mean charges of an element differed by 0.01 e in the median, and by about 0.3 e at most, in perchlorates, where our DFT code's match a calculation with all the electrons."}, "notes": ["Sites are numbered by element in the order of the structure's list, and are given only where an element's atoms differ by 0.05 e or more.", "A Bader charge is not an oxidation state: in a salt it's usually smaller, and in an alloy it also counts how the atoms share the space.", "Our own script averages the atoms' charges, and gives any maximum of the density on a bond between two like atoms of a non-metal or metalloid to those atoms.", "Electrons between the atoms, as in an electride, count as an atom's unless the density has a maximum there."], "structure": {"cell": {"a": 4.34, "c": 10.836}, "sites": [["La", "2g", 0, 0.5, 0.2591], ["Zn", "1a", 0, 0, 0], ["Zn", "2g", 0, 0.5, 0.6269], ["In", "1b", 0.5, 0.5, 0], ["Ga", "1c", 0.5, 0.5, 0.5], ["Ga", "1d", 0, 0, 0.5], ["Ga", "2g", 0, 0.5, 0.8524]], "relaxed_in": "r²SCAN", "starting_structure": "a calculated one from the Alexandria database"}, "values": {"mean_charges_e": {"La": 1.45, "Zn": -0.28, "In": -0.13, "Ga": -0.48}, "charges_of_unlike_sites_e": {"Zn1": -0.16, "Zn2": -0.34, "Ga1": -0.36, "Ga2": -0.36, "Ga3": -0.61}, "mean_basin_volumes_Å3": {"La": 23.4, "Zn": 17.6, "In": 22.7, "Ga": 20.4}}, "ground_state": {"method": "r²SCAN", "program": "our DFT code", "energy_above_hull_meV_per_atom": 13, "magnetic_order": "none"}, "run_times": {"this_property": ["Our DFT code, r²SCAN single point with Bader charges (10 atoms, 432 k-points): 55 s on 4 vCPUs (AMD EPYC)."]}}